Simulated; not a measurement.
{"formula": "Ca2P2O7", "space_group": "C2/m", "property": "relaxed structure and formation energy", "method": {"name": "r²SCAN", "program": "dft", "known_error": "On oxides and halides in our tests, it missed measured formation enthalpies by 0.07 eV per atom and volumes by 1% on average. Its competing phases and elements may have used any of our builds. Put on one zero, their energies agreed within 0.13 meV per atom in nine of ten, but about one magnetic run in fifty ended in another state."}, "notes": ["A learned potential took the relaxation's first steps, and DFT finished it. No distortion of lower symmetry was looked for, except any that an order of spins or orbitals brings, so the crystal may be unstable against one.", "The hull is built from a list of measured and predicted phases of these elements, in the same method. Most of those were relaxed by a learned potential and then loosely by DFT, which in a few left the potential's cell as it was.", "A label such as O1 counts that element's sites, in the structure's order.", "The formation energy is relative to fcc Ca, black P (measured enthalpies usually start from red P or else from white P, which lies higher) and O₂ molecules.", "The gap in r²SCAN is typically 20 to 30% too narrow, by our tests."], "structure": {"cell": {"a": 6.875, "b": 9.13, "c": 4.657, "beta": 100.86}, "sites": [["Ca", "4g", 0, 0.3084, 0], ["P", "4i", 0.214, 0, 0.4129], ["O", "2c", 0, 0, 0.5], ["O", "4i", 0.3599, 0, 0.7011], ["O", "8j", 0.2262, 0.1388, 0.2354]], "relaxed_in": "r²SCAN", "before_relaxation": {"source": "a calculated one from the Alexandria database", "space_group": "C2/m", "cell": {"a": 6.953, "b": 9.211, "c": 4.703, "beta": 100.92}, "sites": [["Ca", "4g", 0, 0.309, 0], ["P", "4i", 0.2131, 0, 0.4138], ["O", "2c", 0, 0, 0.5], ["O", "4i", 0.3592, 0, 0.701], ["O", "8j", 0.225, 0.1387, 0.2357]]}}, "values": {"formation_energy_eV_per_atom": -2.982, "energy_above_hull_meV_per_atom": 21, "cohesive_energy_eV_per_atom": 5.78, "band_gap_eV": 5.99, "gap_is_direct": false, "least_direct_gap_eV": 6.22, "density_g_per_cm3": 2.94, "volume_Å3_per_atom": 13.05, "magnetic_order": "none", "dimensions_of_bonding": 3, "is_polar": false, "nearest_neighbours_Å": {"P–O": 1.52, "Ca–O": 2.32}, "neighbours": {"Ca": "6 O (2 at 2.32, 2 at 2.33 and 2 at 2.40 Å)", "P": "4 O (3 at 1.52 and 1 at 1.60 Å)", "O1": "2 P at 1.60 Å (180° apart)", "O2": "1 P at 1.52 Å and 2 Ca at 2.33 Å", "O3": "1 P at 1.52 Å and 2 Ca at 2.32 and 2.40 Å"}, "shortest_distances_of_other_pairs_Å": {"Ca–Ca": 3.5}, "lowest_mixture_of_other_formulas": [{"formula": "Ca4P6O19", "space_group": "P-1", "share_of_atoms": 0.527, "formation_energy_eV_per_atom": -2.828, "structure_is_from": "the Materials Project"}, {"formula": "Ca3(PO4)2", "space_group": "R3", "share_of_atoms": 0.473, "formation_energy_eV_per_atom": -3.138, "structure_is_from": "the Materials Project"}], "energy_above_that_mixture_meV_per_atom": -8}, "measured": ["Measured on Ca2P2O7 (phase not stated): density 3.09 g/cm³ (288 to 298 K).", "Measured on Ca2P2O7 (tetragonal, P41): formation enthalpy -3333 kJ/mol.", "Measured on Ca2P2O7 (beta, P41): formation enthalpy -3338.8 kJ/mol (298 K).", "Measured on Ca2P2O7 (β, P41): formation enthalpy -798 kcal/mol (298 K).", "Measured on Ca2P2O7 (phase not stated): optical gap 8.3 eV.", "Measured on Ca2P2O7 (P41): volume 12.27 Å³/atom (diffraction)."], "notes_on_the_results": {"notes": ["Through its 6 O, Ca shares edges with 3 Ca, and corners with 6 P. Through its 4 O, P shares corners with 6 Ca and 1 P (P–O–P 180°).", "The crystal lies 21 meV per atom above another structure of this formula, in space group P4_1. That structure has a formation energy of −3.003 eV per atom and 12.2 Å³ per atom, and is listed with 88 atoms in its primitive cell. On its own mesh of k-points, that structure's gap is 6.3 eV in r²SCAN. The Materials Project or the COD lists a sample in that space group.", "The relaxed crystal is itself among the listed phases, one built by analogy with a form of Ca₂As₂O₇.", "No moments survive from a start with parallel spins.", "The band gap is indirect, from the zone-boundary point k = (0, 0, 0.5) to Γ. The least direct gap lies at Γ. Here k is in the reciprocal axes of the conventional cell."]}, "run_times": {"relaxation_and_ground_state": ["The learned potential PET-MAD, first guess at the structure, which DFT may not use (11 atoms): 9 s on 4 vCPUs (AMD EPYC).", "r²SCAN single point, 2 runs (11 atoms): 6 s (75 k-points, spin-polarised) and 13 s (288 k-points) on 4 vCPUs (AMD EPYC).", "r²SCAN relaxation (11 atoms, 75 k-points, 6 steps): 12 s on 4 vCPUs (AMD EPYC).", "r²SCAN single point with band energies (11 atoms, 75 k-points, bands at 129 k-points): 8 s on 16 vCPUs (AMD EPYC).", "r²SCAN single point with band energies (11 atoms, 75 k-points, bands at 20 k-points): 7 s on 4 vCPUs (AMD EPYC).", "Together these used 5.3 vCPU-minutes."]}}